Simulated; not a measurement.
{"material": "Y(0001) on B-ended ScB₂(11−21) (aluminium diboride structure)", "family": "metal films on borides", "design": {"metal": "Y(0001)", "substrate": "ScB2(11-21):B"}, "interface": "Y(0001) on B-ended ScB₂(11−21) (aluminium diboride structure)", "metal_structure": "hcp", "model": "A clean film on a clean face, at 0 K. It is strained to a common cell with at least six of its atoms to a layer, and never to a smaller one or a multiple of that, even where the two lattices match, so it usually meets the face at many different sites. The work of adhesion is the work to part them, or twice the metal's surface energy if that is less. The contact angle follows from it by the Young–Dupré equation.", "method": "r²SCAN+rVV10 with PAW at 450 eV, in the DFT code. The learned potential PET-MAD searched for the face's reconstruction and the film's placing, and DFT relaxed the lowest that it found, with the ceramic's lower half held and the film's outer layers rigid. There is no dipole correction. Each material's crystal and surface energy, and an insulator's band edges, were calculated once beforehand, and aren't among this design's timed runs.", "check_against_measurements": {"summary": "The work of adhesion was compared with published wetting, mostly read at second hand (Samsonov 1973, Passerone 2006 and 2007, and others). Nearly all is of liquid drops, whose works were divided by 0.78, the median ratio of the liquids' measured tensions to the calculated surface energies. On 18 pairs, changes were 1.21 J/m² off, against 1.36 for predicting none. All 18 were calculated to wet fully, though 13 were measured at over 90°, perhaps on oxidised faces. Each value is then twice the metal's surface energy, whatever the substrate. With one disputed pair, Cu on TiB₂, the method is no better than predicting no change. The height is unchecked. Those pairs are all on TiB₂, ZrB₂ and HfB₂, so the other borides are unchecked, as are films of Sb, Bi and compounds.", "properties": {"work of adhesion": {"bar": "missed, with an error in a change of 1.21 J/m² where at most 0.45 was allowed, and 55% of signs right where 80% were needed", "least_change_taken_as_resolved": "1.3 J/m²"}}}, "warnings": ["This face's ending names its highest atoms, or an ionic crystal's highest cation, which needn't make up its whole outer plane."], "caution": "Some of these results are doubtful; see the notes after them.", "work_of_adhesion_J_per_m2": 2.42, "work_to_part_J_per_m2": 3.96, "work_to_part_before_sides_relax_J_per_m2": 5.5, "work_to_part_by_PET_MAD_J_per_m2": 3.59, "given_back_as_sides_relax_J_per_m2": {"film": 1.0, "ceramic": 0.53}, "contact_angle_degrees": 0, "metal_surface_energy_J_per_m2": 1.21, "ceramic_surface_energy_mean_of_both_faces_J_per_m2": 3.21, "first_layer_above_highest_ceramic_atom_angstrom": 1.65, "first_layer_to_nearest_ceramic_atom": {"Y–B": {"least_angstrom": 2.42, "mean_angstrom": 2.58, "film_atoms": 11, "film_atoms_near_the_least": 10, "near_means_within_angstrom": 0.35}, "Y–Sc": {"least_angstrom": 3.06, "mean_angstrom": 3.34, "film_atoms": 11, "film_atoms_near_the_least": 8, "near_means_within_angstrom": 0.35}}, "in_the_top_angstrom_of_a_cell_of_the_bare_face": "2 B and 1 Sc", "area_angstrom2": 125.7, "film_principal_strains": [0.0221, -0.0398], "angle_as_laid_between_film_shortest_in_plane_bond_and_face_shortest_repeat_degrees": 19.5, "k_mesh": [3, 2, 1], "crystals": ["ScB₂ is indexed in P6/mmm, with a = 3.139 Å, c = 3.518 Å, as DFT relaxed it. It started from the Crystallography Open Database's entry 1510831, which PET-MAD relaxed first."], "structure_relaxed_by_PET_MAD": {"cell_angstrom": [[-9.43, 0.0, 0.0], [0.023, -13.328, 0.0], [0.0, 0.0, 29.49]], "elements": ["B", "B", "B", "B", "B", "B", "B", "B", "B", "B", "B", "B", "Sc", "Sc", "Sc", "Sc", "Sc", "Sc", "B", "B", "B", "B", "B", "B", "B", "B", "B", "B", "B", "B", "Sc", "Sc", "Sc", "Sc", "Sc", "Sc", "B", "B", "B", "B", "B", "B", "B", "B", "B", "B", "B", "B", "Sc", "Sc", "Sc", "Sc", "Sc", "Sc", "B", "B", "B", "B", "B", "B", "B", "B", "B", "B", "B", "B", "Sc", "Sc", "Sc", "Sc", "Sc", "Sc", "B", "B", "B", "B", "B", "B", "B", "B", "B", "B", "B", "B", "Sc", "Sc", "Sc", "Sc", "Sc", "Sc", "B", "B", "B", "B", "B", "B", "B", "B", "B", "B", "B", "B", "Sc", "Sc", "Sc", "Sc", "Sc", "Sc", "Y", "Y", "Y", "Y", "Y", "Y", "Y", "Y", "Y", "Y", "Y", "Y", "Y", "Y", "Y", "Y", "Y", "Y", "Y", "Y", "Y", "Y", "Y", "Y", "Y", "Y", "Y", "Y", "Y", "Y", "Y", "Y", "Y", "Y", "Y", "Y", "Y", "Y", "Y", "Y", "Y", "Y", "Y", "Y"], "positions_angstrom": [[-2.841, -9.053, 13.335], [-4.292, -4.596, 13.287], [-7.485, -9.118, 13.318], [-9.104, -4.605, 13.365], [-1.289, -0.113, 13.163], [-5.98, -0.171, 13.32], [-4.966, -12.091, 13.318], [-6.525, -7.727, 13.301], [-0.326, -12.078, 13.151], [-1.841, -7.632, 13.352], [-3.302, -3.227, 13.296], [-8.085, -3.196, 13.344], [-5.205, -9.66, 12.604], [-6.78, -5.192, 12.677], [-0.516, -9.631, 12.663], [-2.041, -5.189, 12.578], [-3.649, -0.744, 12.65], [-8.34, -0.764, 12.631], [-3.915, -11.664, 11.962], [-5.484, -7.231, 11.943], [-8.626, -11.676, 11.905], [-0.77, -7.227, 11.989], [-2.315, -2.761, 11.931], [-7.046, -2.784, 11.972], [-2.868, -10.183, 11.968], [-4.426, -5.749, 11.94], [-7.595, -10.205, 11.934], [-9.146, -5.744, 11.989], [-1.284, -1.301, 11.91], [-6.009, -1.306, 11.967], [-1.579, -12.202, 11.137], [-3.129, -7.775, 11.227], [-6.27, -12.224, 11.219], [-7.846, -7.783, 11.226], [0.026, -3.332, 11.234], [-4.688, -3.33, 11.218], [-1.815, -9.804, 10.501], [-3.383, -5.374, 10.489], [-6.528, -9.822, 10.494], [-8.095, -5.376, 10.516], [-0.243, -0.931, 10.482], [-4.965, -0.929, 10.5], [-3.912, -12.781, 10.497], [-5.483, -8.339, 10.495], [-8.616, -12.786, 10.48], [-0.769, -8.338, 10.51], [-2.328, -3.892, 10.488], [-7.052, -3.899, 10.512], [-4.174, -10.365, 9.776], [-5.752, -5.922, 9.782], [-8.89, -10.362, 9.771], [-1.028, -5.926, 9.782], [-2.616, -1.48, 9.769], [-7.325, -1.485, 9.781], [-2.868, -12.396, 9.064], [-4.448, -7.953, 9.064], [-7.583, -12.396, 9.064], [-9.163, -7.953, 9.064], [-1.312, -3.511, 9.064], [-6.027, -3.511, 9.064], [-1.823, -10.915, 9.064], [-3.403, -6.472, 9.064], [-6.538, -10.915, 9.064], [-8.118, -6.472, 9.064], [-0.267, -2.03, 9.064], [-4.982, -2.03, 9.064], [-0.493, -12.963, 8.363], [-2.072, -8.521, 8.363], [-5.208, -12.963, 8.363], [-6.787, -8.521, 8.363], [-8.367, -4.078, 8.363], [-3.652, -4.078, 8.363], [-5.486, -10.545, 7.606], [-7.066, -6.103, 7.606], [-0.771, -10.545, 7.606], [-2.351, -6.103, 7.606], [-3.93, -1.66, 7.606], [-8.645, -1.66, 7.606], [-4.444, -9.068, 7.607], [-6.024, -4.625, 7.607], [-9.159, -9.068, 7.607], [-1.309, -4.625, 7.607], [-2.888, -0.183, 7.607], [-7.603, -0.183, 7.607], [-3.129, -11.103, 6.86], [-4.708, -6.66, 6.86], [-7.844, -11.103, 6.86], [0.006, -6.66, 6.86], [-1.573, -2.218, 6.86], [-6.288, -2.218, 6.86], [-1.745, -13.117, 6.289], [-3.325, -8.674, 6.289], [-6.46, -13.117, 6.289], [-8.04, -8.674, 6.289], [-0.189, -4.232, 6.289], [-4.904, -4.232, 6.289], [-0.767, -11.732, 6.289], [-2.346, -7.289, 6.289], [-5.482, -11.732, 6.289], [-7.062, -7.289, 6.289], [-8.641, -2.847, 6.289], [-3.926, -2.847, 6.289], [-5.701, -9.288, 5.5], [-7.28, -4.845, 5.5], [-0.986, -9.288, 5.5], [-2.565, -4.845, 5.5], [-4.145, -0.402, 5.5], [-8.86, -0.402, 5.5], [-10.545, -15.56, 14.408], [-5.244, -12.956, 15.709], [-11.959, -11.566, 14.377], [-11.749, -18.169, 15.574], [-8.129, -17.427, 15.727], [-14.998, -15.963, 14.387], [-11.497, -21.972, 15.767], [-8.806, -20.431, 14.418], [-13.834, -20.18, 14.351], [-7.724, -24.8, 14.379], [-5.858, -22.704, 15.624], [-10.466, -16.634, 18.328], [-7.12, -15.25, 18.246], [-13.039, -14.399, 18.206], [-11.491, -20.087, 18.458], [-8.153, -19.325, 18.343], [-4.811, -17.86, 18.057], [-12.467, -24.108, 18.231], [-8.875, -22.733, 18.086], [-5.285, -21.397, 18.453], [-9.758, -12.944, 17.805], [-6.4, -24.991, 18.436], [-9.271, -15.058, 21.148], [-5.844, -13.846, 21.148], [-11.847, -12.634, 21.148], [-10.122, -18.692, 21.148], [-6.695, -17.481, 21.148], [-12.698, -16.269, 21.148], [-10.972, -22.327, 21.148], [-7.546, -21.116, 21.148], [-13.548, -19.904, 21.148], [-8.396, -24.751, 21.148], [-4.97, -23.539, 21.148], [-10.697, -16.673, 23.99], [-7.27, -15.462, 23.99], [-13.273, -14.25, 23.99], [-11.548, -20.308, 23.99], [-8.121, -19.096, 23.99], [-4.694, -17.885, 23.99], [-12.398, -23.943, 23.99], [-8.972, -22.731, 23.99], [-5.545, -21.52, 23.99], [-9.846, -13.038, 23.99], [-6.396, -25.154, 23.99]]}, "structure_relaxed_by_DFT": {"cell_angstrom": [[-9.43, 0.0, 0.0], [0.023, -13.328, 0.0], [0.0, 0.0, 29.49]], "elements": ["B", "B", "B", "B", "B", "B", "B", "B", "B", "B", "B", "B", "Sc", "Sc", "Sc", "Sc", "Sc", "Sc", "B", "B", "B", "B", "B", "B", "B", "B", "B", "B", "B", "B", "Sc", "Sc", "Sc", "Sc", "Sc", "Sc", "B", "B", "B", "B", "B", "B", "B", "B", "B", "B", "B", "B", "Sc", "Sc", "Sc", "Sc", "Sc", "Sc", "B", "B", "B", "B", "B", "B", "B", "B", "B", "B", "B", "B", "Sc", "Sc", "Sc", "Sc", "Sc", "Sc", "B", "B", "B", "B", "B", "B", "B", "B", "B", "B", "B", "B", "Sc", "Sc", "Sc", "Sc", "Sc", "Sc", "B", "B", "B", "B", "B", "B", "B", "B", "B", "B", "B", "B", "Sc", "Sc", "Sc", "Sc", "Sc", "Sc", "Y", "Y", "Y", "Y", "Y", "Y", "Y", "Y", "Y", "Y", "Y", "Y", "Y", "Y", "Y", "Y", "Y", "Y", "Y", "Y", "Y", "Y", "Y", "Y", "Y", "Y", "Y", "Y", "Y", "Y", "Y", "Y", "Y", "Y", "Y", "Y", "Y", "Y", "Y", "Y", "Y", "Y", "Y", "Y"], "positions_angstrom": [[-2.814, -9.05, 13.294], [-4.322, -4.576, 13.279], [-7.522, -9.092, 13.283], [-9.106, -4.601, 13.328], [-1.316, -0.082, 13.117], [-5.969, -0.152, 13.292], [-4.941, -12.103, 13.273], [-6.556, -7.695, 13.283], [-0.347, -12.055, 13.119], [-1.847, -7.64, 13.314], [-3.335, -3.202, 13.28], [-8.105, -3.195, 13.308], [-5.21, -9.661, 12.694], [-6.799, -5.182, 12.68], [-0.518, -9.622, 12.654], [-2.062, -5.18, 12.609], [-3.658, -0.738, 12.639], [-8.361, -0.748, 12.667], [-3.922, -11.649, 11.932], [-5.499, -7.217, 11.935], [-8.635, -11.668, 11.88], [-0.789, -7.209, 11.958], [-2.325, -2.754, 11.917], [-7.065, -2.772, 11.952], [-2.878, -10.167, 11.937], [-4.448, -5.739, 11.929], [-7.6, -10.199, 11.924], [-9.165, -5.727, 11.959], [-1.295, -1.287, 11.879], [-6.026, -1.289, 11.947], [-1.591, -12.189, 11.132], [-3.143, -7.771, 11.23], [-6.279, -12.215, 11.224], [-7.863, -7.774, 11.234], [0.012, -3.319, 11.233], [-4.706, -3.317, 11.234], [-1.822, -9.798, 10.49], [-3.392, -5.37, 10.493], [-6.531, -9.813, 10.5], [-8.108, -5.364, 10.504], [-0.242, -0.926, 10.47], [-4.973, -0.926, 10.487], [-3.919, -12.772, 10.482], [-5.488, -8.335, 10.503], [-8.615, -12.785, 10.47], [-0.776, -8.33, 10.496], [-2.338, -3.886, 10.49], [-7.058, -3.89, 10.499], [-4.182, -10.362, 9.771], [-5.757, -5.92, 9.771], [-8.893, -10.36, 9.763], [-1.035, -5.92, 9.773], [-2.62, -1.478, 9.76], [-7.328, -1.482, 9.77], [-2.868, -12.396, 9.064], [-4.448, -7.953, 9.064], [-7.583, -12.396, 9.064], [-9.163, -7.953, 9.064], [-1.312, -3.511, 9.064], [-6.027, -3.511, 9.064], [-1.823, -10.915, 9.064], [-3.403, -6.472, 9.064], [-6.538, -10.915, 9.064], [-8.118, -6.472, 9.064], [-0.267, -2.03, 9.064], [-4.982, -2.03, 9.064], [-0.493, -12.963, 8.363], [-2.072, -8.521, 8.363], [-5.208, -12.963, 8.363], [-6.787, -8.521, 8.363], [-8.367, -4.078, 8.363], [-3.652, -4.078, 8.363], [-5.486, -10.545, 7.606], [-7.066, -6.103, 7.606], [-0.771, -10.545, 7.606], [-2.351, -6.103, 7.606], [-3.93, -1.66, 7.606], [-8.645, -1.66, 7.606], [-4.444, -9.068, 7.607], [-6.024, -4.625, 7.607], [-9.159, -9.068, 7.607], [-1.309, -4.625, 7.607], [-2.888, -0.183, 7.607], [-7.603, -0.183, 7.607], [-3.129, -11.103, 6.86], [-4.708, -6.66, 6.86], [-7.844, -11.103, 6.86], [0.006, -6.66, 6.86], [-1.573, -2.218, 6.86], [-6.288, -2.218, 6.86], [-1.745, -13.117, 6.289], [-3.325, -8.674, 6.289], [-6.46, -13.117, 6.289], [-8.04, -8.674, 6.289], [-0.189, -4.232, 6.289], [-4.904, -4.232, 6.289], [-0.767, -11.732, 6.289], [-2.346, -7.289, 6.289], [-5.482, -11.732, 6.289], [-7.062, -7.289, 6.289], [-8.641, -2.847, 6.289], [-3.926, -2.847, 6.289], [-5.701, -9.288, 5.5], [-7.28, -4.845, 5.5], [-0.986, -9.288, 5.5], [-2.565, -4.845, 5.5], [-4.145, -0.402, 5.5], [-8.86, -0.402, 5.5], [-10.626, -15.463, 14.409], [-5.279, -12.798, 15.701], [-11.968, -11.545, 14.36], [-11.91, -17.982, 15.588], [-8.256, -17.314, 15.723], [-15.088, -15.886, 14.381], [-11.628, -21.937, 15.762], [-8.931, -20.349, 14.399], [-13.872, -20.144, 14.36], [-7.785, -24.776, 14.38], [-6.333, -22.341, 15.669], [-10.368, -16.646, 18.365], [-7.068, -15.149, 18.219], [-13.003, -14.494, 18.114], [-11.439, -19.99, 18.414], [-8.112, -19.482, 18.245], [-4.869, -17.887, 18.09], [-12.468, -24.212, 18.24], [-9.035, -22.784, 18.119], [-5.11, -21.42, 18.41], [-9.732, -12.967, 17.756], [-6.41, -24.883, 18.44], [-9.276, -15.067, 21.123], [-5.849, -13.856, 21.123], [-11.852, -12.644, 21.123], [-10.127, -18.702, 21.123], [-6.7, -17.49, 21.123], [-12.703, -16.279, 21.123], [-10.978, -22.337, 21.123], [-7.551, -21.125, 21.123], [-13.554, -19.914, 21.123], [-8.402, -24.76, 21.123], [-4.975, -23.548, 21.123], [-10.702, -16.683, 23.965], [-7.275, -15.471, 23.965], [-13.278, -14.26, 23.965], [-11.553, -20.318, 23.965], [-8.126, -19.106, 23.965], [-4.699, -17.894, 23.965], [-12.404, -23.952, 23.965], [-8.977, -22.741, 23.965], [-5.55, -21.529, 23.965], [-9.851, -13.048, 23.965], [-6.401, -25.164, 23.965]]}, "work_of_adhesion_is_capped": "The calculated work to part is larger than the metal's own work of cohesion, so the work of adhesion is the latter. The work to part is the interface's, and a margin of under about 0.1 J/m² doesn't settle which would break first.", "notes_on_the_results": {"warnings": ["The first layer's atoms have moved sideways against one another by 1.1 Å in rms, so that layer has turned or rearranged under the rest of the film, and the results are for that structure. In PET-MAD this placing takes 3.59 J/m² to part, against a median of 3.54 for all 16.", "The ceramic's top, from which the height is taken, is at its highest B, and 0.23 Å above the bare face's. Of the atoms in its outer 1 Å, 10 of 12 B have risen by 0.18 to 0.24 Å and 4 of 6 Sc have sunk by 0.11 to 0.16 Å. The rest have kept their heights within 0.1 Å."]}, "run_times": ["search of a film's placings with PET-MAD (152 atoms): 223 s on 16 vCPUs (AMD EPYC).", "r²SCAN+rVV10 relaxation of a slab, 6 runs (44 to 152 atoms): 29 to 1,235 s each on 16 vCPUs (AMD EPYC, Intel Xeon)."]}